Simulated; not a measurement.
{"formula": "Mn6N", "space_group": "C2/m", "property": "surface energy and work function", "of": {"face": "(0 1 0)", "termination": "half a plane of Mn2N, with 2 Mn at 1.45 Å beneath it as cut"}, "method": {"name": "r²SCAN on a slab", "program": "dft", "known_error": "In our r²SCAN tests on four faces of Fe and Ni, work functions were 0.25 to 1.0 eV too low, and Fe's mean surface energy matched measurement; other magnets' are untested."}, "notes": ["The slab was started in the crystal's magnetic order, and no other was tried at the face.", "The surface stress is rough: in our test on one face of a metal, it went from 0.8 to 1.9 N/m with the mesh and the thickness.", "The moments are sizes, for each element's outermost atoms, however deep those lie. Each is within a sphere whose radius is about 0.4 of its atom's shortest bond, so a change in that bond at the face changes the value by that alone.", "The cut leaves half of one plane on each side, and a face that ends in a whole plane can have very different values.", "The cut breaks 61.2 Mn–Mn (2.64 to 2.90 Å) and 9.4 Mn–N (2.04 Å) bonds per nm², for the two new faces together.", "The slab is bare and stoichiometric. A learned potential (PET-OMat) chose its cut and starting positions, from which r²SCAN relaxed it. A reconstruction may have been missed, and no other thickness was tried.", "The remaining notes are on the crystal's structure and ground state.", "r²SCAN can give a metal moments that are too large, or that the real one lacks, and can choose the wrong order.", "r²SCAN's large moments on Mn made several metals' volumes over 5% too large in our tests."], "caution": "The crystal's structure or ground state is in some doubt; see the notes after the results.", "values": {"surface_energy_J_per_m2": 1.66, "work_function_eV": 3.62, "tensile_surface_stress_averaged_over_directions_N_per_m": 1.1, "outer_atoms_move_out_from_slab_middle_A": {"Mn": -0.06, "N": -0.16}, "moment_within_spheres_of_topmost_atoms_μB": {"Mn": 3.4}, "their_moment_within_spheres_in_the_crystal_μB": {"Mn": 3.11}}, "structure": {"cell": {"a": 4.735, "b": 8.684, "c": 4.486, "beta": 92.25}, "sites": [["Mn", "4i", 0.3173, 0, 0.7375], ["Mn", "8j", 0.188, 0.1669, 0.2582], ["N", "2a", 0, 0, 0]], "relaxed_in": "r²SCAN", "starting_structure": "a calculated one, made by putting other elements into a structure from the Materials Project or the Crystallography Open Database and relaxing it with the learned potential PET-OMat", "slab": {"atoms": 56, "thickness_A": 17.4, "surface_cell": {"a": 6.39, "b": 6.65, "gamma": 93.1}}}, "ground_state": {"method": "r²SCAN", "program": "dft", "energy_above_hull_meV_per_atom": 6, "magnetic_order": "antiferromagnetic"}, "notes_on_the_results": {"notes": ["Another cut of this face gives 1.69 J/m², as the mean of its two sides.", "The remaining notes are on the crystal's structure and ground state.", "The crystal's relaxation began in space group P-31m with 7 atoms in the primitive cell, and didn't keep that symmetry.", "A non-collinear magnetic order, of which none was calculated, is likely to be lower."]}, "run_times": {"this_property": ["The learned potential PET-OMat, first guess at the structure, which DFT may not use (14 atoms): 17 s on 4 vCPUs (Intel Xeon).", "The learned potential PET-OMat, screening and relaxations of candidate slabs, 3 runs (at most 96 atoms): from 51 s (1 face) to 3.4 min (13 faces) on 16 vCPUs, summing to 5.8 min.", "r²SCAN relaxation in a fixed cell, 5 runs (spin-polarised, cell with vacuum): from 2.2 min (42 atoms, 40 k-points, 7 steps) to 4.4 min (70 atoms, 18 k-points, 7 steps) on 16 vCPUs, summing to 15 min.", "r²SCAN single point, 9 runs (spin-polarised): from 47 s (14 atoms, 1,260 k-points) to 4.4 min (14 atoms, 1,395 k-points) on 16 vCPUs (AMD EPYC), summing to 23 min.", "Together these used 12 vCPU-hours.", "These runs were for 5 cuts of its faces together."]}}